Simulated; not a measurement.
{"formula": "HfCrFe", "space_group": "Imma", "property": "plasma frequency and Fermi velocity", "method": {"name": "r²SCAN", "program": "The DFT code and BoltzTraP2 26.3.1", "known_error": "In our tests on 28 metals, its plasma frequencies missed the measured ones by 13% in the median and were mostly too high, most of all in the magnets Fe and FeSn, at 1.7 and 2.6 times the measured."}, "notes": ["BoltzTraP2 interpolated the bands from 595 irreducible k-points. The sums over the Fermi surface are at 300 K, without spin–orbit coupling, averaged over magnetic domains. The plasma frequency is Drude's, unscreened. All electrons are taken to have one mean free path λ, which isn't calculated. Correlations that make electrons heavier are left out.", "These are the figures of the magnetic order that is given, and can change much with that order.", "The remaining notes are on the crystal's structure and ground state.", "r²SCAN puts the magnetic metals Cr, Fe and Co too low in energy beside many of their compounds, so one that has been made can seem unstable, most of all where that element is among its competing phases.", "A non-collinear magnetic order, of which none was calculated, may be lower.", "r²SCAN can give a metal moments that are too large, or that the real one lacks, and can choose the wrong order."], "caution": "The crystal's structure or ground state is in some doubt; see the notes after the results.", "structure": {"cell": {"a": 4.969, "b": 5.02, "c": 7.214}, "sites": [["Hf", "4e", 0, 0.25, 0.6254], ["Cr", "4c", 0.25, 0.25, 0.25], ["Fe", "4a", 0, 0, 0]], "relaxed_in": "r²SCAN", "starting_structure": "a calculated one from the Alexandria database"}, "values": {"plasma_frequency_eV": 3.61, "rms_fermi_velocity_1e5_m_per_s": 3.35, "resistivity_times_mean_free_path_1e-16_ohm_m2": 13.7, "lowest_plasma_frequency_eV": 3.37, "highest_plasma_frequency_eV": 3.77, "resistivity_times_mean_free_path_along_best_axis_1e-16_ohm_m2": 12.4, "resistivity_times_mean_free_path_along_worst_axis_1e-16_ohm_m2": 15.0, "spin_polarisation_of_current_percent": 26}, "ground_state": {"method": "r²SCAN", "program": "dft", "energy_above_hull_meV_per_atom": 93, "magnetic_order": "ferrimagnetic"}, "notes_on_the_results": {"notes": ["The plasma frequency is 3.77 eV along c, 3.66 along b and 3.37 along a, with a root mean square of 3.61.", "The resistivity times λ is 12.4 × 10⁻¹⁶ Ω m² along c, 13.9 along b and 15.0 along a, with a harmonic mean of 13.7.", "The mean plasma frequency is 2.86 eV for the majority spin and 2.20 eV for the minority spin, which add in squares. In these sums the two spins have 0.44 and 0.23 states per eV and atom, with root-mean-square velocities of 3.27 and 3.51 × 10⁵ m/s. With one relaxation time, the current's spin polarisation is 26%, in favour of the majority spin.", "The remaining notes are on the crystal's structure and ground state.", "In its magnetic order, a distortion strains the crystal by up to 2.7%, which is averaged out in the structure that is given."]}, "run_times": {"this_property": ["r²SCAN single point with band energies, 3 runs (6 atoms, 10×10×10 k-mesh, spin-polarised): from 26 s (bands at 595 k-points) to 29 s (bands at 320 k-points) on 16 vCPUs (AMD EPYC), summing to 83 s.", "BoltzTraP2, band interpolation and Boltzmann transport, 2 runs (6 atoms): 6 s (10 bands, 230 irreducible k-points) and 6 s (11 bands, 595 irreducible k-points) on 4 vCPUs (Intel Xeon).", "Together these used 23 vCPU-minutes."]}}